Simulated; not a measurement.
{"formula": "NiSc7I12", "space_group": "R-3", "property": "electric field gradients and quadrupole couplings", "method": {"name": "r²SCAN+rVV10", "program": "our DFT code", "known_error": "In our tests on 74 crystals, none a known magnet or with a U, 83 quadrupole couplings lay typically 10% from the measured ones, but small ones can be far off, and in four salts with nearly degenerate d orbitals Fe's Mössbauer splittings were mostly 1.6 to 3 times too large."}, "notes": ["The gradients are for atoms at rest. Vzz is the tensor's principal value of largest size. A coupling is the size of eQVzz/h, for the isotope's tabulated quadrupole moment Q (Stone, IAEA, INDC(NDS)-0833, 2021). A site's number counts its element's sites in the structure's order.", "Spin–orbit coupling is left out, which can move the gradients at and beside I. In our tests it moved some heavy elements' by next to nothing, and Bi's in Bi₂Se₃ by over half.", "The gradient at Ni is less sure than the known error says. In our repeats of gradients over 0.3 × 10²¹ V/m² that passed our other checks, our DFT code's and VASP's sizes differed by over a quarter at 17 of 48 sites of Ni and 12 of 44 of Ir, against 4% of all others.", "The gradients are those of the magnetic state, whose order, uneven filling of the orbitals or slight distortion can give a site a gradient or an asymmetry that the structure's symmetry forbids. Where it makes a site's atoms differ, the largest is given. An NQR line leaves out the hyperfine field of that order, which would split it.", "The remaining notes are on the crystal's structure and ground state.", "Without a U, the gap in r²SCAN+rVV10 of a compound with moments on an open d shell can be several times too narrow.", "r²SCAN+rVV10 can choose the wrong magnetic order, or give one to a crystal that really has none."], "caution": "Some of these results are doubtful; see the notes after them.", "structure": {"cell": {"a": 14.834, "c": 10.084}, "sites": [["Ni", "3a", 0, 0, 0], ["Sc", "3b", 0, 0, 0.5], ["Sc", "18f", 0.0432, 0.1525, 0.8606], ["I", "18f", 0.0225, 0.5865, 0.6621], ["I", "18f", 0.0527, 0.1822, 0.3344]], "relaxed_in": "r²SCAN+rVV10", "starting_structure": "a calculated one from the Materials Cloud three-dimensional crystals database, as copied in the data set Massive Atomic Diversity"}, "values": {"sites": {"Ni": {"Vzz_1e21_V_per_m2": -0.75, "asymmetry": 0.05, "isotope": "61Ni", "quadrupole_coupling_size_MHz": 2.93, "highest_NQR_line_MHz": 1.46}, "Sc1": {"Vzz_1e21_V_per_m2": -3.5, "asymmetry": 0.04, "isotope": "45Sc", "quadrupole_coupling_size_MHz": 18.6, "highest_NQR_line_MHz": 3.99}, "Sc2": {"Vzz_1e21_V_per_m2": -2.67, "asymmetry": 0.54, "isotope": "45Sc", "quadrupole_coupling_size_MHz": 14.2, "highest_NQR_line_MHz": 2.95}, "I1": {"Vzz_1e21_V_per_m2": -22.3, "asymmetry": 0.89, "Vzz_axis": "at 89° to its shortest bond (to Sc)", "isotope": "127I", "quadrupole_coupling_size_MHz": 371, "highest_NQR_line_MHz": 99.8}, "I2": {"Vzz_1e21_V_per_m2": -4.14, "asymmetry": 0.86, "Vzz_axis": "at right angles to c", "isotope": "127I", "quadrupole_coupling_size_MHz": 68.9, "highest_NQR_line_MHz": 18.6}}}, "ground_state": {"method": "r²SCAN+rVV10", "program": "our DFT code", "energy_above_hull_meV_per_atom": 0, "magnetic_order": "antiferromagnetic", "kind_of_order_is_decided_in_this_method": false}, "notes_on_the_results": {"notes": ["By Löwdin's projections, I1's p orbital along the axis of Vzz holds 1.90 electrons, and the two across it 1.76 each on average; I2's p orbital along the axis of Vzz holds 1.80 electrons, and the two across it 1.76 each on average. These counts move charge from anions to cations, so they compare only between sites with like neighbours, and to about 0.03 electron. In our tests an imbalance of under 0.2 electron followed the gradient poorly.", "Where the asymmetry is near 1, Vzz's sign and axis say little.", "The remaining notes are on the crystal's structure and ground state.", "The magnetic order is undecided, since the lowest states are too close to rank with confidence. The spins lie 9.2 Å or more apart and hardly couple, so they would be paramagnetic at all but the lowest temperatures.", "The ground state's band edges weren't searched for again with spin–orbit coupling, so its gap with that may be too wide."]}, "run_times": {"this_property": ["Our DFT code, r²SCAN+rVV10 single point with electric field gradients (40 atoms, 32 k-points, spin-polarised): 10 min on 16 vCPUs (AMD EPYC).", "Our DFT code, r²SCAN+rVV10 single point (40 atoms, 32 k-points, spin-polarised): 9.9 min on 16 vCPUs (AMD EPYC).", "Together these used 5.3 vCPU-hours."]}}